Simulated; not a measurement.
{"material": "amorphous Ge₁₈Te₇₂Se₁₀", "family": "infrared chalcogenide glasses", "design": {"base": "Te", "second": "Se", "second_percent": 10, "third": "Ge", "third_percent": 18, "fourth": null, "fourth_percent": 0}, "nominal_atomic_percent": {"Ge": 18.0, "Se": 10.0, "Te": 72.0}, "method": "One cell of this glass, which learned potentials quenched from the melt and DFT then relaxed. One cell's values scatter about the glass's. The melts were cooled under a load, which was chosen to bring six trial glasses near their measured densities. So fast a quench leaves more disorder than a real glass has, and the composition may really crystallise or unmix. VASP then calculated the cells in r²SCAN+rVV10 at one k-point, without spin. A cell counts as relaxed if no force is over 0.15 eV/Å. A learned potential proposes how the ions follow a strain or a field, and directions in which it slides are pinned. That can leave one cell's modulus a fifth too high. The moduli are Voigt's averages, an upper bound. Neighbours are counted within 0.4 Å of the sum of their covalent radii but not across four-membered rings, and their means are over the atoms. The mean bond length averages each kind of bond's median. The formation energy is from the elements' crystals and molecules, whose runs had their own cutoff and k-meshes, with no correction. The electrons' responses are plain r²SCAN's. The spectrum is of independent electrons on a finer mesh, with the empty bands raised by HSE06's shift. Tauc's line is fitted where α is 100,000 to 400,000 per cm. The index is at 1550 nm, from that spectrum alone. The index leaves out the defects' absorption, below the Tauc gap or under 0.25 eV in r²SCAN. A nearly gapless cell's index can be a fifth from the others'.", "check_against_measurements": {"summary": "Against measurements on chalcogenide films and glasses, this method's mean error, and its root-mean-square error in a change, were: density 3% low and 4% (32 cases, and 1 with no value); Young's modulus 14% low and 20% (32 cases); index 7% high and 11% (18 cases); dielectric constant κ 4% high and 24% (8 cases, and 2 with no value); Tauc gap 22% low and 29% (27 cases). Over amorphous materials of all sorts, they were 1% high and 2% for 50 bond lengths, and 1% high and 13% for 53 coordination numbers. Between like materials the Tauc gap did no better than predicting no change. There were too few cases to judge dielectric constant κ. No formation energy or thermal conductivity was compared.", "properties": {"density": {"bar": "met", "least_change_taken_as_resolved": "10%"}, "Young's modulus": {"bar": "missed, with an error in a change of 20%, against a bar of 13% and 44% for predicting no change", "least_change_taken_as_resolved": "22%"}, "refractive index": {"bar": "missed, with an error in a change of 11%, against a bar of 3.5% and 22% for predicting no change", "least_change_taken_as_resolved": "13%"}, "mean bond length": {"bar": "missed, with an error in a change of 2.7% among films, against a bar of 2% and 22% for predicting no change", "least_change_taken_as_resolved": "4%"}, "mean coordination number": {"bar": "missed, with an error in a change of 13% (15% among films), against a bar of 10% and 69% for predicting no change", "least_change_taken_as_resolved": "17%"}}, "failed": {"Tauc gap, between like materials": "an error in a change of 29%, against a bar of 9% and 24% for predicting no change"}}, "atoms_in_the_cell": {"Ge": 18, "Se": 10, "Te": 72}, "density_g_per_cm3": 5.389, "youngs_modulus_gpa": 21.716, "mean_coordination": 2.52, "mean_bond_length_angstrom": 2.706, "formation_energy_ev_per_atom": 0.053, "bulk_modulus_gpa": 17.364, "shear_modulus_gpa": 8.407, "failures": [], "structure_from_the_learned_potential": {"cubic_cell_side_angstrom": 14.988, "positions_angstrom": {"Ge": [[3.704, 13.373, 0.379], [9.783, 1.03, 14.25], [10.232, 8.078, 12.241], [9.699, 8.583, 0.644], [10.331, 4.698, 6.322], [11.872, 5.641, 2.43], [8.487, 9.36, 3.826], [5.828, 2.184, 6.335], [14.614, 0.987, 6.389], [10.885, 12.121, 9.394], [13.185, 10.309, 14.454], [11.401, 6.192, 9.694], [7.515, 5.286, 13.1], [10.39, 14.253, 11.696], [13.451, 12.943, 5.566], [0.424, 12.318, 13.439], [8.398, 3.709, 9.217], [13.547, 9.277, 3.001]], "Se": [[14.533, 10.3, 12.461], [12.927, 14.69, 7.389], [11.889, 6.22, 7.384], [12.046, 11.012, 3.486], [8.58, 10.464, 1.761], [9.274, 13.709, 13.721], [10.954, 1.539, 12.175], [12.185, 12.766, 11.302], [10.137, 2.86, 7.865], [13.606, 8.379, 0.789]], "Te": [[7.914, 9.658, 7.353], [11.386, 14.71, 4.669], [9.464, 4.422, 14.757], [2.373, 7.95, 3.015], [12.575, 4.659, 11.461], [2.35, 3.146, 8.445], [14.149, 4.337, 1.5], [5.704, 13.649, 11.89], [6.102, 9.493, 10.844], [4.787, 4.849, 3.686], [0.6, 14.399, 11.807], [4.591, 7.714, 8.017], [14.484, 0.28, 3.91], [5.703, 11.378, 8.79], [5.242, 5.586, 14.769], [3.885, 6.034, 10.515], [7.805, 7.979, 13.613], [1.443, 4.773, 14.199], [0.714, 6.302, 5.239], [2.339, 14.2, 2.449], [1.311, 12.552, 6.801], [8.761, 14.676, 5.847], [2.956, 9.999, 7.563], [3.644, 12.721, 10.345], [9.233, 14.182, 9.39], [12.633, 11.076, 7.65], [10.664, 10.329, 13.741], [3.605, 3.9, 12.515], [6.645, 0.059, 2.451], [10.096, 10.538, 5.546], [9.54, 9.969, 9.917], [3.541, 5.725, 6.39], [2.723, 11.329, 14.101], [4.817, 3.279, 1.284], [6.03, 13.453, 4.86], [8.839, 6.145, 10.157], [6.106, 12.68, 1.006], [11.62, 1.335, 1.107], [3.34, 8.175, 12.177], [3.69, 0.461, 13.797], [0.451, 8.708, 7.131], [13.722, 12.671, 0.399], [3.654, 2.534, 4.909], [14.829, 11.964, 9.134], [1.972, 0.455, 7.476], [5.211, 1.616, 10.202], [6.207, 4.305, 7.903], [3.463, 12.403, 4.237], [6.076, 7.286, 1.961], [5.602, 0.057, 7.819], [8.063, 5.901, 5.744], [0.958, 2.847, 10.751], [7.81, 1.935, 11.073], [12.99, 7.138, 4.42], [6.199, 9.317, 4.976], [10.786, 13.891, 2.06], [12.522, 8.499, 10.219], [0.118, 7.379, 9.585], [6.45, 11.218, 13.128], [0.593, 3.757, 3.758], [14.374, 0.969, 13.691], [0.814, 7.142, 12.937], [11.337, 3.625, 4.155], [0.914, 10.172, 3.663], [4.225, 9.204, 1.234], [11.6, 6.165, 13.761], [1.626, 1.604, 0.338], [7.511, 2.061, 0.082], [14.015, 3.46, 6.905], [9.294, 6.892, 3.393], [13.395, 2.527, 9.435], [7.916, 2.107, 4.741]]}}, "structure_relaxed_by_dft": {"cubic_cell_side_angstrom": 15.15, "positions_angstrom": {"Ge": [[3.615, 13.656, 0.359], [9.768, 0.946, 14.468], [10.225, 7.984, 12.428], [9.954, 8.602, 0.676], [10.438, 4.669, 6.486], [12.022, 5.759, 2.624], [8.657, 9.354, 3.812], [5.994, 2.026, 6.383], [14.862, 1.116, 6.392], [10.95, 12.344, 9.423], [13.239, 10.522, 14.54], [11.596, 6.181, 9.877], [7.685, 5.217, 13.365], [10.356, 14.367, 11.854], [13.651, 13.228, 5.584], [0.274, 12.572, 13.486], [8.539, 3.646, 9.387], [13.622, 9.621, 2.934]], "Se": [[14.625, 10.488, 12.574], [13.227, 14.941, 7.467], [11.965, 6.214, 7.544], [11.993, 11.247, 3.409], [8.725, 10.45, 1.735], [9.19, 13.834, 13.892], [10.957, 1.473, 12.422], [12.128, 12.828, 11.443], [10.213, 2.765, 7.946], [13.7, 8.624, 0.756]], "Te": [[8.228, 9.575, 7.537], [11.554, 14.938, 4.83], [9.681, 4.433, 15.035], [2.144, 8.304, 2.911], [12.708, 4.52, 11.55], [2.64, 3.567, 8.577], [14.248, 4.267, 1.662], [5.74, 13.642, 12.047], [6.453, 9.461, 11.086], [4.843, 4.974, 3.847], [0.429, 14.633, 11.86], [4.515, 7.753, 7.986], [14.476, 0.401, 3.932], [5.838, 11.251, 8.931], [5.212, 5.539, 14.79], [3.655, 6.224, 10.456], [7.94, 7.896, 13.952], [1.232, 4.976, 14.324], [0.564, 6.747, 5.318], [2.447, 14.637, 2.49], [1.47, 12.895, 6.818], [8.868, 14.396, 5.902], [2.945, 10.012, 7.408], [3.776, 12.545, 10.454], [9.261, 14.411, 9.485], [12.83, 11.3, 7.841], [10.713, 10.336, 13.827], [3.399, 4.228, 12.605], [6.885, 15.086, 2.409], [10.253, 10.562, 5.519], [9.724, 10.001, 9.844], [3.402, 5.818, 6.376], [2.518, 11.602, 14.34], [4.909, 3.449, 1.349], [6.036, 13.422, 4.993], [8.997, 6.103, 10.365], [5.946, 12.688, 1.047], [11.529, 1.464, 1.207], [3.966, 8.501, 12.111], [3.709, 0.511, 13.822], [0.47, 8.761, 7.311], [13.672, 12.994, 0.204], [3.9, 2.48, 4.859], [0.016, 12.049, 9.147], [2.077, 0.449, 7.333], [5.262, 1.476, 10.252], [6.407, 4.17, 7.945], [3.467, 12.619, 4.126], [5.903, 7.67, 2.226], [5.613, 15.042, 7.829], [8.107, 5.707, 5.805], [1.313, 2.814, 10.828], [7.805, 1.831, 11.206], [13.078, 7.563, 4.475], [6.179, 9.241, 4.599], [11.021, 14.11, 2.19], [12.806, 8.44, 10.457], [0.247, 7.32, 10.536], [6.409, 11.331, 13.524], [0.842, 3.803, 3.703], [14.568, 1.025, 13.859], [0.885, 7.514, 13.251], [11.759, 3.781, 4.426], [0.799, 10.595, 3.534], [4.012, 9.226, 0.955], [11.721, 6.155, 13.862], [1.747, 1.794, 0.197], [7.57, 2.084, 0.315], [14.439, 3.645, 6.993], [9.297, 6.827, 3.385], [13.77, 2.65, 9.461], [8.11, 1.684, 4.81]]}}, "run_times": ["melt and quench on a learned NEP in LAMMPS, and an anneal on PET-MAD-S 1.6, 6 runs (100 atoms): 1,049 to 1,651 s each on 4 vCPUs (AMD EPYC).", "r²SCAN+rVV10 relaxation in VASP, 6 runs (100 atoms): 748 to 3,063 s each on 16 vCPUs (AMD EPYC).", "r²SCAN response to a field in VASP, 2 runs (100 atoms): 3,030 to 4,149 s each on 16 vCPUs (AMD EPYC).", "r²SCAN+rVV10 force constants in VASP, 2 runs (100 atoms): 783 to 838 s each on 16 vCPUs (AMD EPYC).", "r²SCAN+rVV10 elastic constants in VASP, 5 runs (100 atoms): 782 to 2,331 s each on 16 vCPUs (AMD EPYC, Intel Xeon).", "HSE06 levels in VASP, 3 runs (100 atoms): 196 to 269 s each on 16 vCPUs (AMD EPYC).", "r²SCAN optical spectrum in VASP, 3 runs (100 atoms): 587 to 834 s each on 16 vCPUs (AMD EPYC, Intel Xeon).", "r²SCAN response to a field in VASP, with no result: 11,833 s on 16 vCPUs (Intel Xeon)."]}